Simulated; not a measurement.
{"formula": "Sr2In2O5", "space_group": "Ima2", "property": "surface energy and band edges", "of": {"face": "(0 1 0)", "termination": "half a plane of O, with O at 0.77 Å beneath it as cut"}, "method": {"name": "r²SCAN on a slab, with HSE06 for the band edges that are marked so", "program": "dft", "known_error": "In our tests on ten faces, ionisation energies were on average 0.4 eV off in HSE06 and 0.8 in r²SCAN, and up to 1.1 and 1.7 too low (MgO), and seven faces' affinities 0.3 and 0.4 eV off on average, and up to 0.9 and 1.2; the surface energy is untested."}, "notes": ["The cut leaves half of one plane on each side, and a face that ends in a whole plane can have very different values.", "The cut breaks 13.0 Sr–O (2.48 to 2.78 Å) and 6.5 In–O (2.10 to 2.13 Å) bonds per nm², for the two new faces together.", "The slab is bare and stoichiometric. A learned potential (PET-OMat) chose its cut and starting positions, from which r²SCAN relaxed it, with its middle held. A reconstruction may have been missed.", "The remaining notes are on the crystal's structure and ground state.", "The gap of an oxide of Zn, Cd, In or tetravalent Sn in r²SCAN is often half the real one."], "values": {"surface_energy_J_per_m2": 1.12, "ionisation_energy_eV": 5.66, "electron_affinity_eV": 4.19, "ionisation_energy_hse06_eV": 6.21, "electron_affinity_hse06_eV": 3.9, "gap_at_face_eV": 1.46, "tensile_surface_stress_averaged_over_directions_N_per_m": 0.1, "outer_atoms_move_out_from_slab_middle_A": {"O": -0.39}}, "structure": {"cell": {"a": 15.86, "b": 6.066, "c": 5.836}, "sites": [["Sr", "8c", 0.107, 0.0251, 0], ["In", "4a", 0, 0, 0.4864], ["In", "4b", 0.25, 0.5634, 0.028], ["O", "4b", 0.25, 0.6177, 0.3858], ["O", "8c", 0.0162, 0.7441, 0.2403], ["O", "8c", 0.1385, 0.0781, 0.4435]], "relaxed_in": "r²SCAN", "starting_structure": "a measured one from the Crystallography Open Database", "slab": {"atoms": 108, "thickness_A": 18.2, "surface_cell": {"a": 5.84, "b": 15.86, "gamma": 90.0}}}, "ground_state": {"method": "r²SCAN", "program": "dft", "energy_above_hull_meV_per_atom": 47, "magnetic_order": "none"}, "notes_on_the_results": {"notes": ["Another cut of this face gives 1.2 J/m²."]}, "run_times": {"this_property": ["The learned potential PET-OMat, screening and relaxations of candidate slabs, 4 runs (at most 128 atoms): from 1.8 min (1 face) to 5.6 min (12 faces) on 16 vCPUs, summing to 12 min.", "r²SCAN relaxation in a fixed cell, 6 runs (cell with vacuum): from 4.7 min (72 atoms, 6 k-points, 7 steps) to 26 min (108 atoms, 6 k-points, 7 steps) on 16 vCPUs (AMD EPYC), summing to 80 min.", "r²SCAN single point, 21 runs: from 28 s (36 atoms, 30 k-points) to 9.8 min (108 atoms, 8 k-points, cell with vacuum) on 16 vCPUs, summing to 54 min.", "r²SCAN single point, 3 runs (18 atoms): from 10 s (4×4×4 k-mesh) to 23 s (60 k-points) on 4 vCPUs (AMD EPYC), summing to 45 s.", "r²SCAN single point (108 atoms, 35 k-points, cell with vacuum): 10 min on 32 vCPUs (AMD EPYC).", "r²SCAN single point with band energies, 3 runs (108 atoms, cell with vacuum): from 18 min (8 k-points, bands at 18 k-points) to 23 min (12 k-points, bands at 17 k-points) on 16 vCPUs (AMD EPYC), summing to 61 min.", "r²SCAN single point with band energies, 2 runs (18 atoms, bands at 1 k-point): 10 s (32 k-points) and 13 s (64 k-points) on 4 vCPUs (AMD EPYC).", "HSE06 single point, 3 runs: from 1.9 min (18 atoms, 64 k-points) to 23 min (72 atoms, 3 k-points, cell with vacuum) on 16 vCPUs, summing to 45 min.", "HSE06 single point (72 atoms, 4 k-points, cell with vacuum): 32 min on 32 vCPUs (AMD EPYC).", "Together these used 90 vCPU-hours.", "These runs were for 6 cuts of its faces together."]}}